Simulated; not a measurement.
{"reaction": "HfCl4(NHMe2) → HfCl4 + HNMe2", "what": "Loss of NHMe2 from tetrachloro(dimethylamine)hafnium as a neutral molecule, in the gas", "ligands": {"NHMe2": "dimethylamine"}, "about": "Each species is calculated as one uncharged molecule in vacuum, in its lowest form found, whatever its form in a real solid, liquid or vapour. Molecules are chosen to fill series, and some have never been made.", "series": ["Loss of NHMe2 from MCl4(NHMe2) as a neutral molecule, in the gas", "Loss of L from HfCl4L as a neutral molecule, in the gas", "Loss of NHMe2 from Hf(NHMe2)Z4 as a neutral molecule, in the gas"], "method": {"program": "Our DFT code, in Gaussian basis sets, with all electrons and scalar relativity (X2C).", "structures": "Shapes, conformers and spins were searched with the learned potential OrbMol-v2. The lowest few of each spin were then relaxed in PBE0-D3(BJ), which also gave the harmonic vibrations. That used x2c-TZVPPall on C and H, and the energies' basis on other atoms.", "energies": "Single points on those structures, each with a search for lower electronic states, in x2c-TZVPPall (quadruple zeta from K on) with added diffuse functions, and with no counterpoise correction. Open shells are unrestricted, and so is a singlet where that lowers it. Each species has the spin that is lowest in ωB97M-V, which is the main method. ωB97M(2) is a double hybrid.", "CCSD(T)": "On restricted Hartree–Fock orbitals, in x2c-TZVPPall, plus MP2's change on going to x2c-QZVPPall with added diffuse functions. Hf to Hg instead have cc-pwCVTZ-PP and cc-pwCVQZ-PP, with core potentials. The valence is correlated, with any shells just under it, and the rest is frozen. It isn't extrapolated to a complete basis.", "ωB97M-V in PySCF": "A repeat in a second code, PySCF, on the same structures, in def2-TZVPPD, which has core potentials beyond Kr and otherwise no relativity.", "thermal_terms": "An ideal gas at 1 bar, of rigid rotors with PBE0-D3(BJ)'s unscaled harmonic vibrations. The entropy of modes under about 100 cm⁻¹ is damped by Grimme's formula. Only one conformer counts, so entropies and free energies of floppy molecules are rough. All the methods share these terms, and the spin–orbit shift.", "charges_and_bond_orders": "Intrinsic charges and spin populations come from our DFT code's own form of intrinsic atomic orbitals, and bond orders are Wiberg–Mayer indices in similar orbitals.", "spin_orbit_coupling": "Its shift is that of self-consistent two-component PBE0, in a triple-zeta basis with spin–orbit core potentials on heavy atoms. A light degenerate radical has its first-order lowering instead, and a free F, Cl or Br atom has its hydride's shift plus that lowering (an atom's from our DFT code's built-in PBE atom)."}, "check_against_measurements": "This reaction counts as unchecked, as the check had too few cases like it. On 25 measured binding enthalpies of neutral ligands (mostly CO on transition metals, and amines and ethers on group 13), ωB97M-V is off by a mean of 13 kJ/mol (12%), and misses the marks that were set beforehand.", "check_of_the_search": "Of 139 random reactions that were searched again, with 2.5 times the effort and other random starts, 0 of 263 species and 2 of 32 saddles came out over 4 kJ/mol lower. The largest fall in a barrier was 41 kJ/mol (13%). The reaction enthalpies moved by a mean of 0.1 kJ/mol (0.04%). That leaves out 1 whose repeat hadn't ended.", "products_less_reactants": {"enthalpy_at_298_K_kJ_per_mol": {"ωB97M-V": 109.9, "PBE0-D3(BJ)": 103.8, "r²SCAN-D4": 101.2, "ωB97M(2)": 113.1, "CCSD(T)": 112.1, "ωB97M-V in PySCF": 112.2}, "agreement": "The 6 values agree on its sign. They span 12 kJ/mol, or 11% of ωB97M-V's.", "its_parts_kJ_per_mol": {"ωB97M-V electronic energy": 119.3, "spin–orbit shift": -0.2, "PBE0-D3(BJ) zero-point energy": -9.6, "heating to 298 K": 0.4}, "PBE0-D3(BJ)_entropy_at_298_K_J_per_mol_K": 161, "ωB97M-V_Gibbs_energy_at_1_bar_kJ_per_mol": {"298 K": 62, "500 K": 28, "700 K": -4}, "D3(BJ)_dispersion's_part_of_PBE0's_value_kJ_per_mol": 21.4}, "the_broken_bond_in_PBE0-D3(BJ)": {"ligand": "NHMe2", "distances_Å": {"Hf–N": 2.419}, "bond_order": 0.33, "relaxed_force_constant_N_per_m": 84, "ligand's_intrinsic_charge_e": 0.19, "ligand's_Bader_charge_e": 0.08, "electronic_energy_to_part_the_unrelaxed_fragments_kJ_per_mol": 154, "their_relaxation_afterwards_kJ_per_mol": {"the rest": -36, "the ligand": -4}}, "ceilings_on_the_rate": {"method": "A rough ceiling, as no path was searched: the equilibrium constant, times the rate at which the two products would rejoin if every collision of hard spheres 5 Å across did so, and at most kT/h. A barrier to rejoining, a change of spin or the need to line up makes the real rate lower, perhaps by powers of ten. It's the forward rate alone, in the high-pressure limit, so a small molecule at a reactor's pressure can be far slower, and a surface far faster. The rates aren't checked against measurements, and an error of 10 kJ/mol changes one 8-fold at 300 °C. The methods share their entropies, whose error can be tenfold too, and isn't in the spread.", "200 °C": {"log10_of_the_rate_per_s": {"ωB97M-V": 6.2, "PBE0-D3(BJ)": 6.8, "r²SCAN-D4": 7.1, "ωB97M(2)": 5.8, "CCSD(T)": 5.9}, "spread_across_methods_in_powers_of_ten": 1.3, "in_ωB97M-V": {"set_by": "the products' parting", "ΔH_kJ_per_mol": 108, "log10_of_the_prefactor_of_exp(−ΔH/RT)_per_s": 18.0}}, "300 °C": {"log10_of_the_rate_per_s": {"ωB97M-V": 8.2, "PBE0-D3(BJ)": 8.8, "r²SCAN-D4": 9.0, "ωB97M(2)": 8.0, "CCSD(T)": 8.0}, "spread_across_methods_in_powers_of_ten": 1.1, "in_ωB97M-V": {"set_by": "the products' parting", "ΔH_kJ_per_mol": 106, "log10_of_the_prefactor_of_exp(−ΔH/RT)_per_s": 17.9}}, "400 °C": {"log10_of_the_rate_per_s": {"ωB97M-V": 9.7, "PBE0-D3(BJ)": 10.2, "r²SCAN-D4": 10.4, "ωB97M(2)": 9.4, "CCSD(T)": 9.5}, "spread_across_methods_in_powers_of_ten": 0.9, "in_ωB97M-V": {"set_by": "the products' parting", "ΔH_kJ_per_mol": 105, "log10_of_the_prefactor_of_exp(−ΔH/RT)_per_s": 17.8}}}, "species": [{"species": "HfCl4(NHMe2)", "name": "tetrachloro(dimethylamine)hafnium", "formula": "C2H7Cl4HfN", "spin": "singlet", "starts_relaxed": {"by the learned potential": 40, "by DFT, until clearly higher": 1}, "in_PBE0-D3(BJ)": {"bonds_to_the_centre": [{"ligand": "Cl", "count": 3, "distances_Å": {"Hf–Cl": 2.337}, "bond_order": 1.02, "relaxed_force_constant_N_per_m": 228, "ligand's_intrinsic_charge_e": -0.33}, {"ligand": "Cl", "count": 1, "distances_Å": {"Hf–Cl": 2.348}, "bond_order": 0.95, "relaxed_force_constant_N_per_m": 211, "ligand's_intrinsic_charge_e": -0.37}, {"ligand": "NHMe2", "count": 1, "distances_Å": {"Hf–N": 2.419}, "bond_order": 0.33, "relaxed_force_constant_N_per_m": 84, "ligand's_intrinsic_charge_e": 0.19}], "angles_degrees": {"Cl–Hf–Cl": [97, 98, 114, 121], "Cl–Hf–N": [82, 83, 179]}, "centre's_charge_e": {"intrinsic": 1.23, "Bader": 2.47}, "dipole_moment_D": 5.91, "highest_filled_level_eV": -8.7, "orbital_gap_eV": 7.03, "zero_point_energy_kJ_per_mol": 265.1, "entropy_at_298_K_J_per_mol_K": 479, "strongest_harmonic_infrared_bands_[cm⁻¹,km/mol]": [[346, 34], [366, 240], [931, 72], [1018, 46], [3049, 79]], "atoms_Å": "Hf 0.000 0.000 0.000; Cl 1.778 1.312 -0.759; Cl -1.208 -0.014 -2.013; Cl -0.667 1.371 1.776; Cl 1.239 -1.872 0.667; C -1.999 -2.649 0.068; N -1.869 -1.347 0.739; C -3.168 -0.658 0.748; H -2.803 -3.238 0.517; H -2.230 -2.480 -0.983; H -1.063 -3.198 0.140; H -1.608 -1.524 1.705; H -3.942 -1.296 1.181; H -3.443 -0.416 -0.278; H -3.095 0.264 1.320"}}, {"species": "HfCl4", "name": "hafnium tetrachloride", "formula": "Cl4Hf", "spin": "singlet", "starts_relaxed": {"by the learned potential": 16, "by DFT, until clearly higher": 3}, "in_PBE0-D3(BJ)": {"bonds_to_the_centre": [{"ligand": "Cl", "count": 4, "distances_Å": {"Hf–Cl": 2.302}, "bond_order": 1.08, "relaxed_force_constant_N_per_m": 263, "ligand's_intrinsic_charge_e": -0.31}], "angles_degrees": {"Cl–Hf–Cl": [109, 110]}, "centre's_charge_e": {"intrinsic": 1.23, "Bader": 2.42}, "dipole_moment_D": 0.0, "highest_filled_level_eV": -9.7, "orbital_gap_eV": 7.6, "zero_point_energy_kJ_per_mol": 12.5, "entropy_at_298_K_J_per_mol_K": 368, "strongest_harmonic_infrared_bands_[cm⁻¹,km/mol]": [[103, 8], [397, 250]], "atoms_Å": "Hf 0.000 0.000 0.000; Cl 0.549 -2.233 0.125; Cl 0.094 0.694 -2.193; Cl 1.488 1.227 1.257; Cl -2.131 0.312 0.813"}}, {"species": "HNMe2", "name": "dimethylamine", "formula": "C2H7N", "smiles": "CNC", "spin": "singlet"}], "run_times": ["search over shapes, conformers and spins, with the learned potential OrbMol-v2, 3 runs (5 to 15 atoms): 16 to 110 s each on 4 vCPUs (AMD EPYC).", "PBE0-D3(BJ) relaxations and vibrations, in our DFT code (15 atoms): 386 s on 8 vCPUs (AMD EPYC).", "single points in four functionals, with PBE0's charges and bond orders, in our DFT code (15 atoms): 163 s on 8 vCPUs (AMD EPYC).", "PBE0-D3(BJ) relaxations and vibrations, in our DFT code, 2 runs (5 to 10 atoms): 17 to 268 s each on 4 vCPUs (AMD EPYC).", "single points in four functionals, with PBE0's charges and bond orders, in our DFT code, 2 runs (5 to 10 atoms): 28 to 47 s each on 4 vCPUs (AMD EPYC).", "PBE0 single points without and with spin–orbit coupling, in our DFT code (15 atoms): 21 s on 8 vCPUs (AMD EPYC).", "CCSD(T) in a triple-zeta basis, and MP2 in a quadruple-zeta one, in our DFT code (15 atoms): 392 s on 32 vCPUs (AMD EPYC).", "PBE0 single points without and with spin–orbit coupling, in our DFT code, 2 runs (5 to 10 atoms): 4 to 9 s each on 4 vCPUs (AMD EPYC).", "CCSD(T) in a triple-zeta basis, and MP2 in a quadruple-zeta one, in our DFT code (5 atoms): 23 s on 16 vCPUs (AMD EPYC).", "CCSD(T) in a triple-zeta basis, and MP2 in a quadruple-zeta one, in our DFT code (10 atoms): 11 s on 8 vCPUs (AMD EPYC).", "PBE0-D3(BJ) single points of the two unrelaxed fragments, in our DFT code (5 atoms): 11 s on 8 vCPUs (AMD EPYC)."]}